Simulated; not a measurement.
{"material": "amorphous Si₈₉Ta₁₁ oxide", "family": "silicate, aluminate and oxynitride glasses", "design": {"Al": 0, "Mg": 0, "Sr": 0, "La": 0, "Y": 0, "Sc": 0, "Ta": 11, "Ti": 0, "nitrogen": 0}, "nominal_atomic_percent": {"Si": 29.13, "Ta": 3.6, "O": 67.27}, "method": "A learned potential (a NEP fitted to r²SCAN) cooled 16 melts of about 400 atoms from 4079 K at 7 K/ps in LAMMPS. Anions were kept from pairing in the melts, and any percentage of N in the name is of the anions. The densities and neighbours are the potential's, at 300 K, over the 16 that stayed amorphous. The mean coordination counts the anions around a cation, which lie within 2.1 Å of Si and 2.6 Å of Ta. The neighbours are counted in the same way. The rest are means over small cells, which the potential quenched faster. r²SCAN in the DFT code relaxed the atoms without spin, in a cell whose volume the potential had set, and HSE06 was run on the result. A gap lies between a cell's highest filled and lowest empty levels at Γ, so tail and defect states count. The formation energy is from the elements' crystals and O₂ and N₂ molecules, with no correction. The quench is many orders of magnitude faster than any real melt's, and the glass has no hydrogen or pores, so a deposited film may be denser or lighter. This composition may crystallise or unmix when it is really melted.", "check_against_measurements": {"summary": "This method's density was compared with 56 measurements on bulk silicate, aluminate and oxynitride glasses, of which 23 were new after the potential's last refit. It was 4% low on average and 11% low at worst, in the only glass with Ta, and a change between two glasses was off by 3.7% (root mean square). Only one glass had Ti, and every one with nitrogen also had Mg, Sr, Sc, Y or La. The number density is the same quantity over the known mean mass, so it has the same errors. No deposited film was compared, and nor was any gap, formation energy or coordination number.", "properties": {"density": {"bar": "met", "least_change_taken_as_resolved": "8%"}, "number density": {"bar": "met", "least_change_taken_as_resolved": "8%"}}}, "density_g_per_cm3": {"mean": 2.734, "standard_error": 0.013}, "atoms_per_nm3": {"mean": 64.704, "standard_error": 0.335}, "mean_coordination": {"mean": 4.114, "standard_error": 0.004}, "formation_energy_ev_per_atom": {"mean": -2.924, "standard_error": 0.006}, "r2scan_gap_ev": {"mean": 4.741, "standard_error": 0.204}, "hse06_gap_ev": {"mean": 5.948, "standard_error": 0.21}, "each_glass_density_g_per_cm3": [2.705, 2.71, 2.771, 2.578, 2.757, 2.756, 2.75, 2.72, 2.729, 2.694, 2.778, 2.763, 2.746, 2.726, 2.804, 2.753], "neighbours": {"Si": {"O": {"number": 4.001, "distance_angstrom": 1.624}}, "Ta": {"O": {"number": 5.03, "distance_angstrom": 1.941}}}, "small_cells": {"asked": 6, "relaxed": 6, "with_hse06": 6, "whose_relaxation_ended_early": 0, "with_crystalline_order": 0}, "run_times": ["a learned potential's quench at 7 K/ps in LAMMPS, 4 melts to a run, 4 runs (400 to 401 atoms): 3,723 to 3,883 s each on 4 vCPUs (AMD EPYC).", "a learned potential's quench of 6 small cells in LAMMPS (79 atoms): 171 s on 4 vCPUs (AMD EPYC).", "r²SCAN relaxation, 6 runs (79 to 83 atoms): 18 to 37 s each on 16 vCPUs (AMD EPYC, Intel Xeon).", "r²SCAN single point, 6 runs (79 to 83 atoms): 6 to 11 s each on 16 vCPUs (AMD EPYC, Intel Xeon).", "HSE06 single point, 6 runs (79 to 83 atoms): 13 to 21 s each on 16 vCPUs (AMD EPYC, Intel Xeon)."]}